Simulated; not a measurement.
{"formula": "MnGeO3", "space_group": "Pmma", "property": "relaxed structure and formation energy", "method": {"name": "r²SCAN+U (U = 1.7 eV on Mn)", "program": "dft", "known_error": "On oxides and halides with a U in our tests, it missed measured formation enthalpies by 0.03 eV per atom and volumes by 1% on average. Its competing phases and elements may have used any of our builds. Put on one zero, their energies agreed within 0.13 meV per atom in nine of ten, but about one magnetic run in fifty ended in another state."}, "notes": ["The hull is built from a list of measured and predicted phases of these elements, in the same method. Most of those were relaxed by a learned potential and then loosely by DFT, which in a few left the potential's cell as it was.", "The energies of the metals with a U, and of O₂, F₂ and Cl₂, each have a shift that is fitted to measured formation enthalpies.", "A label such as O1 counts that element's sites, in the structure's order.", "The formation energy is relative to Mn's fitted energy, diamond Ge and O₂'s fitted energy.", "Its gap is called direct or indirect in the zone of the magnetic cell, which is twice as large as the crystal's primitive cell and folds its bands.", "In our tests on oxides of divalent Mn or Ni, the gap in r²SCAN with a U was mostly too narrow, by up to 1.8 eV.", "r²SCAN+U can choose the wrong magnetic order, or give one to a crystal that really has none."], "values": {"formation_energy_eV_per_atom": -1.929, "energy_above_hull_meV_per_atom": 67, "band_gap_eV": 1.87, "gap_is_direct": true, "least_direct_gap_eV": 1.87, "density_g_per_cm3": 5.67, "volume_Å3_per_atom": 10.29, "magnetic_order": "antiferromagnetic", "kind_of_order_is_decided_in_this_method": true, "net_moment_μB_per_formula_unit": 0.0, "dimensions_of_bonding": 3, "is_polar": false, "nearest_neighbours_Å": {"Ge–O": 1.9, "Mn–O": 2.08}, "neighbours": {"Mn": "6 O (2 at 2.08, 2 at 2.11 and 2 at 2.40 Å) and 2 Mn at 2.88 Å", "Ge": "6 O (4 at 1.90 and 2 at 1.93 Å) [GeO₆ octahedron, angles 82 to 98°]", "O1": "2 Ge at 1.93 Å and 2 Mn at 2.08 Å", "O2": "2 Ge at 1.90 Å (98° apart) and 2 Mn at 2.11 and 2.40 Å"}, "shortest_distances_of_other_pairs_Å": {"Ge–Ge": 2.88, "Mn–Ge": 3.22}, "lowest_mixture_of_other_formulas": [{"formula": "Mn2Ge3O8", "space_group": "C2/m", "share_of_atoms": 0.65, "formation_energy_eV_per_atom": -1.973, "structure_is_from": "Alexandria"}, {"formula": "Mn2GeO4", "space_group": "Imma", "share_of_atoms": 0.35, "formation_energy_eV_per_atom": -2.009, "structure_is_from": "the Materials Project"}], "energy_above_that_mixture_meV_per_atom": 57}, "measured": ["Measured on MnGeO3 (orthopyroxene, Pbca): density 4.777 g/cm³ (calculated from lattice constants, X-ray diffraction).", "Measured on MnGeO3 (Pbca): volume 12.20 Å³/atom (diffraction).", "Measured on MnGeO3 (Pbca): volume 12.07 Å³/atom (diffraction)."], "structure": {"cell": {"a": 7.106, "b": 2.885, "c": 5.019}, "sites": [["Mn", "2e", 0.25, 0, 0.4506], ["Ge", "2b", 0, 0.5, 0], ["O", "2f", 0.25, 0.5, 0.1511], ["O", "4i", 0.0526, 0, 0.7635]], "relaxed_in": "r²SCAN+U (U = 1.7 eV on Mn)", "before_relaxation": {"source": "a calculated one from the Materials Cloud three-dimensional crystals database, as copied in the data set Massive Atomic Diversity", "space_group": "Cmcm", "cell": {"a": 2.853, "b": 9.61, "c": 7.021}, "sites": [["Mn", "4c", 0, 0.2593, 0.25], ["Ge", "4a", 0, 0, 0], ["O", "4c", 0, 0.9226, 0.25], ["O", "8f", 0, 0.3711, 0.555]]}}, "notes_on_the_results": {"notes": ["A learned potential took the first steps in at least one of the crystal's relaxations, and DFT finished the one that gave this structure. No distortion of lower symmetry was looked for, except any that an order of spins or orbitals brings, so the crystal may be unstable against one.", "The crystal's relaxation began in space group Cmcm with 10 atoms in the primitive cell, and didn't keep that symmetry.", "The crystal lies 67 meV per atom above another structure of this formula, one from the Materials Project in space group C2/c. That structure has a formation energy of −1.996 eV per atom and 11.9 Å³ per atom, and is listed with 20 atoms in its primitive cell. On its own mesh of k-points, that structure's gap is 1.6 eV in r²SCAN+U (a full calculation may find another magnetic order, and a gap that differs by about 1 eV). The Materials Project or the COD lists a sample in that space group.", "Occupations of the d shells' natural orbitals, out of 1 for each spin, with U = 1.7 eV on Mn: Mn, majority 1.00, 0.99 × 2, 0.98, 0.97 and minority 0.09, 0.08, 0.07, 0.06, 0.02."]}, "run_times": {"relaxation_and_ground_state": ["r²SCAN+U single point, 21 runs (spin-polarised): from 9 s (10 atoms, 192 k-points, light settings) to 25 s (10 atoms, 288 k-points, light settings) on 4 vCPUs (AMD EPYC), summing to 5.6 min.", "r²SCAN+U single point, 32 runs (spin-polarised): from 7 s to 41 s (both of those: 20 atoms, 32 k-points, light settings) on 16 vCPUs, summing to 7.8 min.", "r²SCAN+U relaxation (10 atoms, 96 k-points, spin-polarised, 6 steps): 15 s on 4 vCPUs (AMD EPYC).", "r²SCAN+U relaxation, 11 runs (20 atoms, spin-polarised): from 5 s (48 k-points, 2 steps) to 47 s (48 k-points, 5 steps) on 16 vCPUs, summing to 4.3 min.", "r²SCAN+U single point with band energies, 2 runs (20 atoms, 240 k-points, spin-polarised): 40 s (bands at 5 k-points) and 90 s (bands at 102 k-points) on 4 vCPUs (Intel Xeon).", "Together these used 3.8 vCPU-hours."]}}